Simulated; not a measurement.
{"formula": "InAsSe3", "space_group": "Cmc2_1", "property": "point defect", "of": {"defect": "Se on As's site"}, "method": {"name": "r²SCAN+rVV10 supercell at one k-point, searched from several starting structures in PBEsol, corrected for its size, and set against HSE06's band edges", "program": "VASP 6.6.1, with our DFT code for the band edges and the permittivity, and pydefect 0.10.1 for the correction"}, "notes": ["Charges from +1 to −1 were calculated, in a supercell of 50 atoms whose images lie 10.1 Å apart. There, at one mean-value k-point, away from Γ, VASP relaxed eleven defect structures with PBEsol, and then, with r²SCAN+rVV10, the best at each charge that the defect held. A relaxation stops, often at its first step in the second functional, once it is predicted to gain under 4 meV more in the first or 8 meV in the second, and that gain is counted. One that runs out of steps may have up to 50 meV left. The size correction (after Kumagai and Oba) uses a static permittivity of 11 to 65 by axis.", "Only the nearest neighbours are listed, so longer bonds may be left out."], "caution": "The crystal's structure or ground state is in some doubt; see the notes after the results.", "structure": {"cell": {"a": 3.855, "b": 19.414, "c": 6.598}, "sites": [["In", "4a", 0, 0.162, 0], ["As", "4a", 0, 0.3522, 0.0001], ["Se", "4a", 0, 0.0791, 0.3424], ["Se", "4a", 0, 0.2502, 0.6535], ["Se", "4a", 0, 0.4164, 0.3236]], "relaxed_in": "r²SCAN+rVV10", "starting_structure": "a calculated one from the Alexandria database"}, "values": {"host_band_gap_eV": 1.22, "stable_charges": [1, -1], "further_charges_may_be_stable": true, "transition_levels": [{"charges": "+1/-1", "above_valence_band_eV": 0.63, "below_conduction_band_eV": 0.6}], "formation_energy_with_fermi_level_at_valence_band_top_eV": {"+1": 0.35, "0": 0.97, "-1": 1.6}, "formation_energy_with_fermi_level_in_mid_gap_eV": 0.96, "growth_for_these_energies": {"favours_the_defect": "most", "chemical_potentials_from_elements_at_0_K_eV": {"Se": 0.0, "As": -0.34}, "in_equilibrium_with": ["elemental Se", "solid As₂Se₃ from the Materials Project"]}, "opposite_growth": {"chemical_potentials_from_elements_at_0_K_eV": {"Se": -0.23, "As": 0.0}, "in_equilibrium_with": ["elemental As", "solid As₂Se₃ from the Materials Project"], "adds_to_formation_energy_eV": 0.57}, "capture_of_a_carrier": {"charge_before": -1, "captures": "hole", "zero_phonon_line_eV": 0.62, "relaxation_energy_eV": 0.26, "mean_phonon_energy_meV": 15, "huang_rhys_factor": 17.3, "classical_barrier_to_nonradiative_capture_eV": 0.12, "emission_peak_if_radiative_eV": 0.36, "emission_width_at_300_K_eV": 0.28}}, "ground_state": {"method": "r²SCAN+rVV10", "program": "our DFT code", "energy_above_hull_meV_per_atom": 4, "magnetic_order": "none"}, "notes_on_the_results": {"notes": ["Aligned by the mean electrostatic potential, HSE06's valence-band top lies 0.13 eV below r²SCAN+rVV10's, and its conduction-band bottom 0.14 eV above r²SCAN+rVV10's, whose gap is 0.95 eV with the supercell's settings. Unless it is said below, a deep level stays put while those edges move, so its depth changes by that edge's shift.", "The level (+1/−1) takes more than one electron at once, but there the charge 0 lies 0.00 eV higher, so near that a negative U isn't shown.", "At a charge of +1, it has 6 Se at 2.48 to 2.99 Å, where As had 6 Se at 2.47 to 3.03 Å. At a charge of −1, it has 2 Se at 2.39 Å, where As had 5 Se at 2.47 to 2.95 Å (of which 3 Se are now 3.23 to 3.35 Å away), and lies 0.4 Å off the site, and one Se atom has moved 0.8 Å away from the defect's site.", "These energies put the crystal 4 meV per atom above its competing phases of other formulas, which is within the functional's error, so it is taken as level with them, which narrows the chemical potentials' range or fixes them.", "At a charge of −1 the defect can capture a hole from the valence-band top, which frees 0.62 eV. The atoms then move, by 4.0 amu^½ Å in mass-weighted distance, and give 0.26 eV to phonons, so the emission peaks at 0.36 eV. Of that relaxation, 0.08 eV is the correction for the cell's size, mostly for the ions' polarisation beyond it. The motion and its forces are only those within the cell. By the forces that set off that motion, the phonons' mean energy is 15 meV, and so the Huang–Rhys factor is 17. That makes the band 0.15 eV wide at half its height in the cold, and 0.28 eV at 300 K. The two states' parabolas cross 0.12 eV up, which is the classical barrier to capture without light. Any error in HSE06's gap passes into these energies. This capture is at the level (0/−1), 0.62 eV above the valence-band top and 0.60 eV below the conduction-band bottom. That isn't among the levels above, since the state at a charge of 0 misses being stable by 0.00 eV where it comes nearest. In that state, with one unpaired electron and 66% of the atoms' spin on two Se, it has 3 Se at 2.41 to 3.09 Å, where As had 5 Se at 2.47 to 2.95 Å (of which 2 Se are now 3.01 to 3.16 Å away). Stiff modes rule the phonons' mean energy, so the Huang–Rhys factor is a lower bound. In our tests in GaN, this method's emission peaks were 0.15 to 0.9 eV too low.", "The remaining notes are on the crystal's structure and ground state.", "The crystal's relaxation moved far from the starting structure.", "At its size, the gap in r²SCAN+rVV10 is typically 20 to 40% too narrow, by our tests, and can be under half the real one."], "on_the_method": {"known_error": "This sort of defect wasn't checked systematically, but donors' levels deeper than 0.1 eV were 0.4 eV from measured ones on average, and anion vacancies' 0.6 eV; formation energies were 0.5 eV off for Schottky and Frenkel pairs, nearly all in halides, and a like calculation of neutral oxygen vacancies was 0.8 eV off."}}, "run_times": {"this_property": ["Our DFT code, r²SCAN single point, 2 runs (10 atoms): 11 s (36 k-points) and 25 s (144 k-points) on 4 vCPUs (AMD EPYC).", "Our DFT code, r²SCAN single point with band energies, 3 runs (10 atoms, 36 k-points): from 12 s (bands at 35 k-points) to 18 s (bands at 66 k-points) on 4 vCPUs (AMD EPYC), summing to 42 s.", "Our DFT code, HSE06 single point with band energies (10 atoms, 80 k-points, bands at 6 k-points): 5.1 min on 16 vCPUs (Intel Xeon).", "Our DFT code, r²SCAN single point with band energies (10 atoms, 135 k-points, bands at 4 k-points): 14 s on 4 vCPUs (Intel Xeon).", "Our DFT code, r²SCAN DFPT Γ-point phonons, permittivity and Born charges with their ground state (10 atoms, 135 k-points, 600-point k-mesh for the density and further k-points of its own for the field's response): 2.2 min on 16 vCPUs (Intel Xeon).", "pydefect, finite-size charge corrections, 11 runs: 2 to 3 s each on 4 vCPUs (AMD EPYC), summing to 27 s.", "Its runs, timed or not, include those on the perfect crystal, and any on an element, but not those behind its hull of competing phases."]}}